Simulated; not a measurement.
{"material": "amorphous SiO₂/largely crystalline HfO₂ with an oxide layer of 75% Gd and 25% Zr", "family": "dipole layers between amorphous silica and largely crystalline hafnia", "design": {"dopant": "Zr", "codopant": "Gd", "share": 75}, "added_cations_1e14_per_cm2": {"Gd": 5.44, "Zr": 1.81}, "method": "Learned potentials made this structure. NEP89 quenched the two films, and PET-MAD relaxed them, and then, with every mass set to 25 u, melted the middle of the stack at 5000 K, held it at 3200 K for 4.5 ps, cooled it to 1400 K in 9 ps and then to 100 K, and relaxed it. r²SCAN in VASP at 420 eV (PAW, Γ point, dipole correction) then relaxed it for up to 12 steps, towards 0.12 eV/Å. Atoms tagged 0 stayed where the potentials put them, and those tagged 2 moved as one body. A threshold shift is the vacuum step of a blank, which is the same stack with a layer of HfO₂, less this stack's. The learned potential is poor for open 4f shells, so it melted Y in place of Gd, and only the DFT relaxation tells the two apart. There Gd is trivalent, with its 4f electrons held in the core, so their levels are left out of the gap. Our DFT code has no PAW file of Eu, Gd or Yb with 4f in the core, so VASP calculated these cells. The undoped ones are our DFT code's.", "check_against_measurements": "This method missed its check: for six elements, differences between mean shifts were 0.32 V off, where 0.25 was allowed and predicting no change gives 0.44. That supports a large change's direction, and not its size. The other quantities are unchecked. Measured with Gd alone, in other stacks: about −0.35 V from a cap of unknown dose, though +0.11 V without the gate's silicon overlayer (Caraveo-Frescas et al., Applied Physics Letters, 2012). No measured shift was compared for Zr.", "limits": "There is no silicon channel, gate metal or fixed charge, and the layer was put at the interface by hand. The potentials have no explicit long-range electrostatics. PET-MAD's energies favour large dipoles more than r²SCAN's do, so it probably exaggerates differences between layers. The slab's free faces can set its gap. The melt's height is fixed by an assumed volume for each oxide, which the added thickness mostly repeats.", "note": "This is one small glass. Its step scatters from glass to glass by 0.6 to 1.2 V, depending on the layer, so only the mean of many is a prediction. A state's shares are of its weight inside VASP's PAW spheres, and another division would give other shares.", "zero_of_the_shifts": "The blank only adds HfO₂ to HfO₂, which should shift nothing, yet its vacuum step lies 0.26 ± 0.05 V from that of the stack with no layer, for an unknown cause. So the zero of these shifts is unsure by about that much, and those from the blank were mostly more negative than the measured ones. This layer's mean shift is negative from the blank and positive from the stack with no layer, so the calculation doesn't show which way it moves a threshold.", "threshold_shift_of_all_cells_V": {"mean": -0.244, "standard_error": 0.07, "cells": 128, "mean_from_the_stack_with_no_layer": 0.021}, "r2SCAN": {"vacuum_step_hafnia_less_silica_eV": -0.15, "slab_gap_eV": 3.636, "highest_filled_state_shares": {"Si": 0.0, "O": 0.93, "Hf": 0.07, "Gd": 0.0, "Zr": 0.0}, "lowest_empty_state_shares": {"Si": 0.01, "O": 0.13, "Hf": 0.16, "Gd": 0.2, "Zr": 0.5}, "threshold_shift_V": -1.628, "largest_force_left_eV_per_angstrom": 0.108, "dopants": {"Gd": {"effective_coordination_number": 4.95, "oxygen_bond_angstrom": 2.28, "share_of_its_oxygens_on_Si": 0.64, "share_of_its_oxygens_on_Hf": 0.32}, "Zr": {"effective_coordination_number": 5.91, "oxygen_bond_angstrom": 2.143, "share_of_its_oxygens_on_Si": 0.54, "share_of_its_oxygens_on_Hf": 0.31}}, "Si_O_Si_bridges": 39, "oxygens_on_one_Si": 18, "O_O_bonds": 0}, "structure_from_the_learned_potentials": {"cell_angstrom": [10.5, 10.5, 29.0], "elements": "Si O O Si O O O O O O O O O O Si O O O O Si O Si O Si O O O Si O O Si O Si Si O O O O O Si O O Si Si Si Si Si O O O O O O Si Si O O O Si Si Si Si O O O O O O Si Si O O O O O Hf O O Hf Hf O O O Hf Hf O Hf O Hf O O Hf O O O O O O O O O O Hf Hf O Hf O Hf Hf Hf O O Hf O O O O O O O O Hf O O O O O O Hf O O Hf O Hf Hf O Hf O Hf Hf Hf O O O O Gd Zr Gd O O O O Gd O Zr Gd O O O O O Gd O O Gd", "tags": "011000001100101101111111010100100110011011101011111001101100001100000110122221121212221222111222221221211121111121112211121121211222111122212122111111111111111111111", "positions_angstrom": [[5.218, 5.362, 7.833], [2.739, 2.185, 12.552], [8.016, 5.369, 9.62], [4.324, 3.213, 5.944], [1.137, 1.319, 5.76], [6.629, 0.207, 5.963], [0.399, 10.289, 7.914], [4.559, 6.758, 7.274], [1.552, 4.53, 11.908], [2.684, 7.107, 10.881], [2.836, 3.386, 5.302], [2.194, 7.564, 6.49], [9.008, 9.151, 9.581], [7.838, 1.337, 8.08], [2.208, 2.395, 9.108], [0.101, 5.292, 9.878], [4.456, 1.588, 6.073], [8.632, 1.059, 10.552], [0.227, 7.062, 11.744], [6.27, 2.225, 14.266], [5.401, 5.204, 9.421], [3.942, 10.23, 9.067], [2.899, 0.942, 8.989], [2.527, 6.272, 14.676], [0.028, 6.51, 5.342], [9.036, 4.554, 18.12], [10.154, 7.907, 7.495], [8.488, 9.977, 10.883], [5.563, 3.87, 5.068], [4.366, 4.037, 7.367], [2.048, 3.055, 11.39], [4.326, 9.26, 6.122], [7.028, 4.199, 5.77], [9.384, 4.796, 8.939], [6.907, 9.627, 11.116], [3.38, 8.829, 8.486], [7.637, 2.713, 5.978], [4.33, 9.968, 10.644], [5.19, 9.179, 12.935], [1.472, 2.885, 6.039], [1.035, 6.361, 14.114], [1.662, 9.1, 12.469], [5.456, 8.918, 11.334], [0.607, 7.782, 6.172], [0.184, 5.416, 11.521], [0.201, 0.11, 6.293], [3.645, 7.61, 17.074], [6.306, 4.847, 11.73], [7.731, 3.028, 14.205], [5.439, 7.422, 10.916], [0.993, 8.739, 9.852], [1.792, 2.91, 7.63], [9.182, 0.542, 5.982], [6.727, 4.588, 10.207], [8.189, 2.122, 9.424], [9.522, 5.233, 7.391], [6.911, 3.0, 9.927], [1.073, 2.257, 10.319], [10.381, 8.952, 8.727], [7.81, 1.194, 6.478], [5.103, 0.162, 6.514], [3.623, 8.076, 7.061], [9.338, 3.179, 9.011], [5.165, 3.417, 14.232], [5.194, 0.178, 8.122], [0.514, 9.245, 5.458], [6.644, 5.122, 7.065], [0.252, 3.848, 5.566], [9.777, 5.136, 5.804], [1.476, 8.042, 11.231], [9.422, 4.916, 12.332], [8.309, 4.967, 5.082], [3.493, 1.173, 18.643], [5.5, 8.482, 22.107], [5.501, 5.764, 21.923], [2.003, 7.018, 23.504], [2.002, 5.764, 21.923], [8.762, 2.293, 19.442], [7.304, 3.422, 18.584], [5.498, 1.762, 23.496], [5.549, 4.23, 17.751], [3.748, 0.47, 23.861], [9.682, 7.921, 16.09], [7.249, 9.6, 22.393], [0.25, 4.355, 22.41], [1.997, 3.238, 22.114], [4.237, 0.617, 16.656], [7.247, 2.91, 23.93], [8.997, 1.763, 23.498], [9.0, 3.241, 22.117], [0.148, 9.596, 20.273], [0.113, 3.184, 18.465], [3.792, 2.735, 16.643], [7.249, 8.164, 23.926], [1.993, 0.514, 21.909], [9.004, 5.769, 21.929], [8.997, 0.516, 21.91], [2.002, 8.485, 22.106], [0.348, 6.864, 19.196], [0.248, 2.909, 23.932], [5.498, 0.512, 21.908], [8.005, 7.519, 13.869], [3.75, 4.352, 22.403], [9.133, 0.426, 19.854], [7.263, 10.106, 20.248], [3.962, 3.229, 18.661], [3.751, 8.166, 23.925], [2.037, 5.681, 19.674], [7.543, 0.287, 16.7], [9.389, 2.231, 15.104], [8.35, 7.274, 18.453], [3.64, 4.468, 20.238], [5.501, 7.016, 23.505], [0.33, 2.387, 13.892], [3.133, 0.66, 14.964], [0.345, 2.682, 16.517], [7.247, 0.468, 23.865], [3.753, 5.721, 23.878], [5.703, 2.332, 19.478], [3.774, 9.732, 20.275], [2.593, 7.442, 15.822], [3.751, 9.601, 22.389], [7.426, 4.643, 20.177], [8.957, 10.055, 17.988], [7.251, 5.721, 23.883], [1.357, 9.451, 17.951], [9.001, 8.487, 22.115], [0.21, 4.529, 20.222], [1.943, 10.418, 19.527], [5.5, 3.237, 22.111], [0.258, 5.722, 23.886], [1.997, 1.762, 23.497], [6.832, 5.353, 15.431], [5.412, 0.355, 19.808], [9.039, 5.846, 19.716], [1.975, 4.073, 18.383], [0.252, 9.603, 22.391], [0.245, 0.468, 23.866], [9.003, 7.02, 23.511], [10.19, 8.348, 17.932], [7.25, 4.355, 22.408], [0.643, 1.462, 19.34], [3.748, 2.91, 23.926], [0.255, 8.166, 23.925], [8.663, 0.363, 14.905], [7.626, 5.251, 13.39], [4.938, 4.726, 15.862], [4.143, 5.815, 11.553], [6.784, 9.22, 15.566], [4.992, 6.757, 16.62], [8.073, 2.225, 16.927], [3.047, 6.896, 18.433], [3.307, 0.021, 12.924], [3.119, 3.4, 10.112], [7.222, 9.653, 13.628], [2.166, 2.764, 14.94], [3.962, 9.19, 17.128], [5.952, 0.132, 17.887], [2.843, 4.846, 15.463], [9.023, 9.621, 12.384], [6.333, 1.024, 13.189], [7.372, 7.238, 16.318], [5.939, 1.355, 15.651], [3.786, 6.261, 13.638], [10.223, 8.026, 13.894]]}, "structure_after_r2SCAN": {"cell_angstrom": [10.5, 10.5, 29.0], "elements": "Si O O Si O O O O O O O O O O Si O O O O Si O Si O Si O O O Si O O Si O Si Si O O O O O Si O O Si Si Si Si Si O O O O O O Si Si O O O Si Si Si Si O O O O O O Si Si O O O O O Hf O O Hf Hf O O O Hf Hf O Hf O Hf O O Hf O O O O O O O O O O Hf Hf O Hf O Hf Hf Hf O O Hf O O O O O O O O Hf O O O O O O Hf O O Hf O Hf Hf O Hf O Hf Hf Hf O O O O Gd Zr Gd O O O O Gd O Zr Gd O O O O O Gd O O Gd", "tags": "011000001100101101111111010100100110011011101011111001101100001100000110122221121212221222111222221221211121111121112211121121211222111122212122111111111111111111111", "positions_angstrom": [[5.218, 5.362, 7.833], [2.804, 2.274, 12.526], [8.028, 5.384, 9.613], [4.324, 3.213, 5.944], [1.137, 1.319, 5.76], [6.629, 0.207, 5.963], [0.399, 10.289, 7.914], [4.559, 6.758, 7.274], [1.592, 4.588, 11.87], [2.708, 7.127, 10.788], [2.836, 3.386, 5.302], [2.194, 7.564, 6.49], [9.003, 9.161, 9.556], [7.838, 1.337, 8.08], [2.213, 2.392, 9.105], [0.125, 5.333, 9.858], [4.456, 1.588, 6.073], [8.615, 1.083, 10.544], [0.277, 7.123, 11.716], [6.25, 2.316, 14.135], [5.411, 5.211, 9.406], [3.951, 10.226, 9.07], [2.908, 0.94, 9.0], [2.549, 6.377, 14.616], [0.028, 6.51, 5.342], [9.079, 4.704, 17.986], [10.154, 7.907, 7.495], [8.509, 9.999, 10.858], [5.563, 3.87, 5.068], [4.366, 4.037, 7.367], [2.048, 3.09, 11.375], [4.326, 9.26, 6.122], [7.028, 4.199, 5.77], [9.402, 4.81, 8.943], [6.946, 9.596, 11.099], [3.38, 8.829, 8.486], [7.637, 2.713, 5.978], [4.386, 9.951, 10.625], [5.258, 9.158, 12.92], [1.472, 2.885, 6.039], [1.047, 6.41, 14.072], [1.772, 9.14, 12.431], [5.495, 8.888, 11.321], [0.607, 7.782, 6.172], [0.222, 5.484, 11.504], [0.201, 0.11, 6.293], [3.676, 7.746, 16.954], [6.312, 4.847, 11.699], [7.725, 3.084, 14.042], [5.46, 7.39, 10.912], [1.002, 8.794, 9.847], [1.792, 2.91, 7.63], [9.182, 0.542, 5.982], [6.734, 4.598, 10.183], [8.188, 2.14, 9.411], [9.522, 5.233, 7.391], [6.896, 3.016, 9.875], [1.081, 2.264, 10.321], [10.381, 8.952, 8.727], [7.81, 1.194, 6.478], [5.103, 0.162, 6.514], [3.623, 8.076, 7.061], [9.349, 3.194, 9.023], [5.178, 3.544, 14.124], [5.194, 0.178, 8.122], [0.514, 9.245, 5.458], [6.644, 5.122, 7.065], [0.252, 3.848, 5.566], [9.777, 5.136, 5.804], [1.535, 8.086, 11.2], [9.461, 4.972, 12.306], [8.309, 4.967, 5.082], [3.524, 1.32, 18.529], [5.549, 8.629, 21.948], [5.55, 5.91, 21.764], [2.052, 7.164, 23.345], [2.051, 5.911, 21.764], [8.805, 2.433, 19.273], [7.354, 3.576, 18.45], [5.547, 1.909, 23.337], [5.583, 4.402, 17.697], [3.797, 0.616, 23.702], [9.752, 8.058, 16.074], [7.298, 9.747, 22.234], [0.299, 4.502, 22.251], [2.046, 3.384, 21.955], [4.283, 0.757, 16.586], [7.296, 3.056, 23.771], [9.046, 1.909, 23.34], [9.049, 3.387, 21.958], [0.182, 9.736, 20.115], [0.144, 3.322, 18.339], [3.893, 2.879, 16.555], [7.298, 8.311, 23.768], [2.042, 0.66, 21.75], [9.053, 5.915, 21.77], [9.046, 0.662, 21.751], [2.051, 8.631, 21.947], [0.405, 6.986, 19.092], [0.296, 3.056, 23.773], [5.547, 0.658, 21.75], [8.047, 7.649, 13.842], [3.799, 4.499, 22.244], [9.182, 0.582, 19.718], [7.318, 10.252, 20.109], [4.021, 3.363, 18.564], [3.8, 8.312, 23.766], [2.078, 5.792, 19.533], [7.582, 0.432, 16.602], [9.388, 2.35, 14.967], [8.415, 7.439, 18.424], [3.678, 4.603, 20.107], [5.55, 7.163, 23.346], [0.32, 2.494, 13.748], [3.133, 0.781, 14.943], [0.341, 2.814, 16.386], [7.296, 0.614, 23.706], [3.802, 5.868, 23.719], [5.764, 2.452, 19.326], [3.822, 9.895, 20.136], [2.618, 7.606, 15.695], [3.8, 9.747, 22.23], [7.485, 4.771, 20.04], [8.99, 10.206, 17.873], [7.3, 5.868, 23.724], [1.418, 9.601, 17.844], [9.05, 8.634, 21.956], [0.258, 4.651, 20.077], [1.994, 10.577, 19.412], [5.549, 3.383, 21.952], [0.307, 5.868, 23.727], [2.046, 1.909, 23.338], [6.903, 5.421, 15.411], [5.476, 0.487, 19.683], [9.1, 5.969, 19.605], [2.016, 4.186, 18.257], [0.301, 9.749, 22.232], [0.294, 0.614, 23.707], [9.052, 7.166, 23.352], [10.251, 8.514, 17.909], [7.298, 4.501, 22.249], [0.676, 1.597, 19.189], [3.797, 3.057, 23.768], [0.304, 8.312, 23.766], [8.679, 0.482, 14.793], [7.635, 5.383, 13.331], [4.98, 4.821, 15.796], [4.103, 5.748, 11.512], [6.828, 9.345, 15.516], [5.005, 6.873, 16.48], [8.081, 2.373, 16.782], [3.08, 7.014, 18.3], [3.434, 0.104, 12.917], [3.113, 3.427, 10.077], [7.263, 9.714, 13.586], [2.162, 2.889, 14.873], [4.016, 9.323, 17.015], [5.997, 0.262, 17.769], [2.892, 4.982, 15.429], [9.078, 9.683, 12.344], [6.215, 1.075, 13.093], [7.425, 7.346, 16.315], [5.96, 1.462, 15.541], [3.786, 6.361, 13.557], [10.31, 8.178, 13.901]]}, "run_times": ["melt and quench of 2 cells with the learned potential PET-MAD, 64 runs (165 atoms): 2,067 to 12,737 s each on 4 vCPUs (AMD EPYC, Intel Xeon).", "r²SCAN relaxation in VASP, 128 runs (165 atoms): 1,001 to 4,158 s each on 16 vCPUs (AMD EPYC, Intel Xeon).", "HSE06 single point in VASP, 4 runs (165 atoms): 1,374 to 1,859 s each on 16 vCPUs (AMD EPYC, Intel Xeon)."]}